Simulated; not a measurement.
{"formula": "Al3O3N", "space_group": "Pnma", "property": "surface energy and band edges", "of": {"face": "(1 0 0)", "termination": "half a plane of AlON, with Al2O2 at 1.39 Å, AlON at 2.81 Å and Al2O2 at 4.22 Å beneath it as cut"}, "method": {"name": "r²SCAN on a slab, with HSE06 for the band edges that are marked so", "program": "dft", "known_error": "In our tests on ten faces, ionisation energies were on average 0.4 eV off in HSE06 and 0.8 in r²SCAN, and up to 1.1 and 1.7 too low (MgO), and seven faces' affinities 0.3 and 0.4 eV off on average, and up to 0.9 and 1.2; the surface energy is untested."}, "notes": ["The band edges are the crystal's own, and leave out the face's states in the gap.", "The cut leaves half of one plane on each side, and a face that ends in a whole plane can have very different values.", "The cut breaks 17.8 Al–O (1.93 to 1.96 Å) and 4.5 Al–N (1.81 Å) bonds per nm², for the two new faces together.", "The slab is bare and stoichiometric. A learned potential (PET-OMat) chose its cut and starting positions, from which r²SCAN relaxed it, with its middle held. A reconstruction may have been missed.", "The remaining notes are on the crystal's structure and ground state.", "The gap in r²SCAN is typically 20 to 30% too narrow, by our tests."], "structure": {"cell": {"a": 5.66, "b": 5.613, "c": 7.995}, "sites": [["Al", "4a", 0, 0, 0], ["Al", "4c", 0.007, 0.25, 0.3822], ["Al", "4c", 0.2499, 0.25, 0.7429], ["O", "4c", 0.2405, 0.25, 0.9876], ["O", "8d", 0.0017, 0.0134, 0.7539], ["N", "4c", 0.2729, 0.25, 0.5083]], "relaxed_in": "r²SCAN", "starting_structure": "a calculated one from the Alexandria database", "slab": {"atoms": 84, "thickness_A": 17.0, "surface_cell": {"a": 5.61, "b": 8.0, "gamma": 90.0}}}, "values": {"surface_energy_J_per_m2": 2.6, "ionisation_energy_eV": 7.35, "electron_affinity_eV": 2.31, "ionisation_energy_hse06_eV": 7.98, "electron_affinity_hse06_eV": 2.08, "gap_at_face_eV": 2.56, "filled_surface_states_above_valence_top_eV": 1.19, "empty_surface_states_below_conduction_bottom_eV": 1.3, "tensile_surface_stress_averaged_over_directions_N_per_m": -1.2, "outer_atoms_move_out_from_slab_middle_A": {"N": 0.01, "Al": -0.2, "O": -0.03}}, "ground_state": {"method": "r²SCAN", "program": "dft", "energy_above_hull_meV_per_atom": 54, "magnetic_order": "none"}, "notes_on_the_results": {"notes": ["Another cut of this face gives 2.52 J/m²."]}, "run_times": {"this_property": ["The learned potential PET-OMat, first guess at the structure, which DFT may not use (28 atoms): 11 s on 4 vCPUs (AMD EPYC).", "The learned potential PET-OMat, screening and relaxations of candidate slabs, 3 runs (at most 128 atoms): from 2.9 min (1 face) to 11 min (12 faces) on 16 vCPUs (AMD EPYC), summing to 17 min.", "r²SCAN relaxation in a fixed cell, 8 runs (9 k-points, cell with vacuum): from 17 s (56 atoms, 5 steps) to 53 s (140 atoms, 5 steps) on 16 vCPUs (AMD EPYC), summing to 3.8 min.", "r²SCAN single point, 9 runs (cell with vacuum): from 15 s (84 atoms, 4 k-points) to 42 s (140 atoms, 9 k-points) on 16 vCPUs (AMD EPYC), summing to 3.5 min.", "r²SCAN single point, 6 runs: from 12 s (28 atoms, 60 k-points) to 33 s (56 atoms, 6 k-points, cell with vacuum) on 4 vCPUs (AMD EPYC), summing to 2.1 min.", "r²SCAN single point with band energies, 4 runs (cell with vacuum): from 49 s (84 atoms, 12 k-points, bands at 22 k-points) to 88 s (140 atoms, 9 k-points, bands at 16 k-points) on 16 vCPUs (AMD EPYC), summing to 4.2 min.", "r²SCAN single point with band energies, 2 runs (28 atoms, bands at 1 k-point): 8 s (24 k-points) and 9 s (36 k-points) on 4 vCPUs (AMD EPYC).", "HSE06 single point, 5 runs: from 14 s (28 atoms, 24 k-points) to 80 s (84 atoms, 4 k-points, cell with vacuum) on 16 vCPUs (AMD EPYC), summing to 4.2 min.", "Together these used 9.0 vCPU-hours.", "These runs were for 4 cuts of its faces together."]}}